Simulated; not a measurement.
{"series": "Ions by the loss of F from MoFX, in the gas", "what_changes": "the ligand X", "about": "These values are gathered from the members' own records, and the series may have further members that aren't given here. A pair of members is compared in the methods that have both. The methods disagree on it if two put it in opposite orders, each by more than any stated margin, and it's otherwise too close to tell if one is within that margin. Signs are counted likewise. A percentage is null where the mean size is within the margin. Agreement between methods doesn't show that they're right.", "quantities": [{"quantity": "the threshold at 0 K of dissociative attachment, with the electron on what is lost, in eV", "methods_and_checks": ["A threshold is the least energy that an electron has to bring for the parts at rest, with no barrier or resonance calculated, and a negative one means that the step gives out energy. Single points in PySCF, in a triple-zeta basis with diffuse functions (quadruple zeta for CCSD(T)), on ωB97X-D3(BJ) structures, with a shared spin–orbit shift and, unless the value is vertical, zero-point energy. A member may never have been made. Each ion has the lowest form that any start reached. Other isomers weren't searched for, and may lie lower. Thresholds of attachment aren't checked against measurements."], "members": [{"member": "e⁻ + MoCpF → MoCp + F⁻ (X = Cp)", "ωB97M-V": 3.17, "PBE0-D3(BJ)": 3.16, "r²SCAN-D4": 3.19, "B2GP-PLYP-D3(BJ)": 3.28, "CCSD(T)": 3.24}, {"member": "e⁻ + MoHF → MoH + F⁻ (X = H)", "ωB97M-V": 1.76, "PBE0-D3(BJ)": 1.67, "r²SCAN-D4": 1.77, "B2GP-PLYP-D3(BJ)": 1.69, "CCSD(T)": 1.67}, {"member": "e⁻ + MoMeF → MoMe + F⁻ (X = Me)", "ωB97M-V": 1.89, "PBE0-D3(BJ)": 1.81, "r²SCAN-D4": 1.9, "B2GP-PLYP-D3(BJ)": 1.82, "CCSD(T)": 1.81}, {"member": "e⁻ + MoF2 → MoF + F⁻ (X = F)", "ωB97M-V": 1.92, "PBE0-D3(BJ)": 1.9, "r²SCAN-D4": 1.96, "B2GP-PLYP-D3(BJ)": 1.92, "CCSD(T)": 1.91}, {"member": "e⁻ + MoFCl → MoCl + F⁻ (X = Cl)", "ωB97M-V": 1.77, "PBE0-D3(BJ)": 1.74, "r²SCAN-D4": 1.84, "B2GP-PLYP-D3(BJ)": 1.75, "CCSD(T)": 1.76}, {"member": "e⁻ + MoF(NH2) → Mo(NH2) + F⁻ (X = NH2, amido)", "note": "Mo(NH2) keeps 1 imaginary mode, of up to 197i cm⁻¹, which pushing the atoms that way didn't remove.", "ωB97M-V": 2.25, "PBE0-D3(BJ)": 2.24, "r²SCAN-D4": 2.31, "B2GP-PLYP-D3(BJ)": 2.26, "CCSD(T)": 2.28}, {"member": "e⁻ + MoF(OH) → Mo(OH) + F⁻ (X = OH, hydroxo)", "ωB97M-V": 2.07, "PBE0-D3(BJ)": 2.05, "r²SCAN-D4": 2.11, "B2GP-PLYP-D3(BJ)": 2.07, "CCSD(T)": 2.07}], "agreement": {"margin": 0.05, "all methods": {"on_each_member's_sign": {"agree": 7, "disagree": 0}, "on_each_pair's_order": {"agree": 18, "disagree": 0, "too_close_to_tell": 3}}, "PBE0-D3(BJ) against ωB97M-V": {"on_each_member's_sign": {"agree": 7, "disagree": 0}, "on_each_pair's_order": {"agree": 19, "disagree": 0, "too_close_to_tell": 2}, "mean_difference": -0.0371, "mean_absolute_difference_as_percent_of_the_mean_size": 1.8, "mean_absolute_difference_in_changes_between_members_as_percent_of_their_mean_size": 7.3}, "r²SCAN-D4 against ωB97M-V": {"on_each_member's_sign": {"agree": 7, "disagree": 0}, "on_each_pair's_order": {"agree": 19, "disagree": 0, "too_close_to_tell": 2}, "mean_difference": 0.0357, "mean_absolute_difference_as_percent_of_the_mean_size": 1.7, "mean_absolute_difference_in_changes_between_members_as_percent_of_their_mean_size": 5.6}, "B2GP-PLYP-D3(BJ) against ωB97M-V": {"on_each_member's_sign": {"agree": 7, "disagree": 0}, "on_each_pair's_order": {"agree": 19, "disagree": 0, "too_close_to_tell": 2}, "mean_difference": -0.00571, "mean_absolute_difference_as_percent_of_the_mean_size": 1.9, "mean_absolute_difference_in_changes_between_members_as_percent_of_their_mean_size": 13.4}, "CCSD(T) against ωB97M-V": {"on_each_member's_sign": {"agree": 7, "disagree": 0}, "on_each_pair's_order": {"agree": 18, "disagree": 0, "too_close_to_tell": 3}, "mean_difference": -0.0129, "mean_absolute_difference_as_percent_of_the_mean_size": 2.0, "mean_absolute_difference_in_changes_between_members_as_percent_of_their_mean_size": 13.2}}}, {"quantity": "the threshold at 0 K of dissociative ionisation, in eV", "methods_and_checks": ["A threshold is the least energy that an electron has to bring for the parts at rest, with no barrier or resonance calculated, and a negative one means that the step gives out energy. Single points in PySCF, in a triple-zeta basis with diffuse functions (quadruple zeta for CCSD(T)), on ωB97X-D3(BJ) structures, with a shared spin–orbit shift and, unless the value is vertical, zero-point energy. A member may never have been made. Each ion has the lowest form that any start reached. Other isomers weren't searched for, and may lie lower. The check that follows covers only the members that are marked as within it. On 16 measured thresholds of dissociative ionisation (of halomethanes, three hydrides and three carbonyls), ωB97M-V is off by a mean of 0.25 eV (2.1%), which passes the limit of 3% that was set beforehand, as do its trends."], "members": [{"member": "e⁻ + MoCpF → MoCp⁺ + F + 2 e⁻ (X = Cp)", "ωB97M-V": 12.25, "PBE0-D3(BJ)": 12.17, "r²SCAN-D4": 12.41, "B2GP-PLYP-D3(BJ)": 12.26, "CCSD(T)": 12.35}, {"member": "e⁻ + MoHF → MoH⁺ + F + 2 e⁻ (X = H)", "ωB97M-V": 12.57, "PBE0-D3(BJ)": 12.6, "r²SCAN-D4": 12.97, "B2GP-PLYP-D3(BJ)": 12.6, "CCSD(T)": 12.66}, {"member": "e⁻ + MoMeF → MoMe⁺ + F + 2 e⁻ (X = Me)", "ωB97M-V": 12.38, "PBE0-D3(BJ)": 12.38, "r²SCAN-D4": 12.74, "B2GP-PLYP-D3(BJ)": 12.42, "CCSD(T)": 12.52}, {"member": "e⁻ + MoF2 → MoF⁺ + F + 2 e⁻ (X = F)", "ωB97M-V": 13.12, "PBE0-D3(BJ)": 13.16, "r²SCAN-D4": 13.51, "B2GP-PLYP-D3(BJ)": 13.18, "CCSD(T)": 13.27}, {"member": "e⁻ + MoFCl → MoCl⁺ + F + 2 e⁻ (X = Cl)", "ωB97M-V": 13.1, "PBE0-D3(BJ)": 13.1, "r²SCAN-D4": 13.43, "B2GP-PLYP-D3(BJ)": 13.13, "CCSD(T)": 13.24}, {"member": "e⁻ + MoF(NH2) → Mo(NH2)⁺ + F + 2 e⁻ (X = NH2, amido)", "ωB97M-V": 12.33, "PBE0-D3(BJ)": 12.23, "r²SCAN-D4": 12.38, "B2GP-PLYP-D3(BJ)": 12.34, "CCSD(T)": 12.34}, {"member": "e⁻ + MoF(OH) → Mo(OH)⁺ + F + 2 e⁻ (X = OH, hydroxo)", "ωB97M-V": 12.8, "PBE0-D3(BJ)": 12.84, "r²SCAN-D4": 13.15, "B2GP-PLYP-D3(BJ)": 12.89, "CCSD(T)": 13.0}], "agreement": {"margin": 0.05, "all methods": {"on_each_member's_sign": {"agree": 7, "disagree": 0}, "on_each_pair's_order": {"agree": 18, "disagree": 0, "too_close_to_tell": 3}}, "PBE0-D3(BJ) against ωB97M-V": {"on_each_member's_sign": {"agree": 7, "disagree": 0}, "on_each_pair's_order": {"agree": 19, "disagree": 0, "too_close_to_tell": 2}, "mean_difference": -0.01, "mean_absolute_difference_as_percent_of_the_mean_size": 0.3, "mean_absolute_difference_in_changes_between_members_as_percent_of_their_mean_size": 15.1}, "r²SCAN-D4 against ωB97M-V": {"on_each_member's_sign": {"agree": 7, "disagree": 0}, "on_each_pair's_order": {"agree": 18, "disagree": 0, "too_close_to_tell": 3}, "mean_difference": 0.291, "mean_absolute_difference_as_percent_of_the_mean_size": 2.3, "mean_absolute_difference_in_changes_between_members_as_percent_of_their_mean_size": 33.7}, "B2GP-PLYP-D3(BJ) against ωB97M-V": {"on_each_member's_sign": {"agree": 7, "disagree": 0}, "on_each_pair's_order": {"agree": 19, "disagree": 0, "too_close_to_tell": 2}, "mean_difference": 0.0386, "mean_absolute_difference_as_percent_of_the_mean_size": 0.3, "mean_absolute_difference_in_changes_between_members_as_percent_of_their_mean_size": 7.7}, "CCSD(T) against ωB97M-V": {"on_each_member's_sign": {"agree": 7, "disagree": 0}, "on_each_pair's_order": {"agree": 18, "disagree": 0, "too_close_to_tell": 3}, "mean_difference": 0.119, "mean_absolute_difference_as_percent_of_the_mean_size": 0.9, "mean_absolute_difference_in_changes_between_members_as_percent_of_their_mean_size": 16.0}}}, {"quantity": "the threshold at 0 K of dissociative attachment, with the electron on what remains, in eV", "methods_and_checks": ["A threshold is the least energy that an electron has to bring for the parts at rest, with no barrier or resonance calculated, and a negative one means that the step gives out energy. Single points in PySCF, in a triple-zeta basis with diffuse functions (quadruple zeta for CCSD(T)), on ωB97X-D3(BJ) structures, with a shared spin–orbit shift and, unless the value is vertical, zero-point energy. A member may never have been made. Each ion has the lowest form that any start reached. Other isomers weren't searched for, and may lie lower. Thresholds of attachment aren't checked against measurements."], "members": [{"member": "e⁻ + MoCpF → MoCp⁻ + F (X = Cp)", "ωB97M-V": 5.56, "PBE0-D3(BJ)": 5.41, "r²SCAN-D4": 5.41, "B2GP-PLYP-D3(BJ)": 5.68, "CCSD(T)": 5.46}, {"member": "e⁻ + MoHF → MoH⁻ + F (X = H)", "note": "The methods disagree on the spin of MoH⁻: the septet is lower in PBE0-D3(BJ) and r²SCAN-D4, by up to 0.05 eV. The relaxed MoH⁻ is taken as the quintet in every method. In the reference determinant of CCSD(T), MoH⁻ is a mixture of spins (⟨S²⟩ is 6.57, against 6.00 for a pure quintet), which makes CCSD(T) and B2GP-PLYP-D3(BJ) less sure.", "ωB97M-V": 4.56, "PBE0-D3(BJ)": 4.53, "r²SCAN-D4": 4.69, "B2GP-PLYP-D3(BJ)": 4.63, "CCSD(T)": 4.44}, {"member": "e⁻ + MoMeF → MoMe⁻ + F (X = Me)", "note": "In the reference determinant of B2GP-PLYP-D3(BJ), MoMe⁻ is a mixture of spins (⟨S²⟩ is 6.60, against 6.00 for a pure quintet), which makes B2GP-PLYP-D3(BJ) less sure.", "ωB97M-V": 4.64, "PBE0-D3(BJ)": 4.68, "r²SCAN-D4": 4.83, "B2GP-PLYP-D3(BJ)": 4.72, "CCSD(T)": 4.52}, {"member": "e⁻ + MoF2 → MoF⁻ + F (X = F)", "note": "The methods disagree on the spin of MoF⁻: the septet is lower in r²SCAN-D4, by up to 0.07 eV. The relaxed MoF⁻ is taken as the quintet in every method.", "ωB97M-V": 4.38, "PBE0-D3(BJ)": 4.47, "r²SCAN-D4": 4.63, "B2GP-PLYP-D3(BJ)": 4.48, "CCSD(T)": 4.31}, {"member": "e⁻ + MoFCl → MoCl⁻ + F (X = Cl)", "note": "The quintet of MoCl⁻ lies too close to its septet to be sure of its spin.", "ωB97M-V": 3.98, "PBE0-D3(BJ)": 3.82, "r²SCAN-D4": 3.95, "B2GP-PLYP-D3(BJ)": 4.02, "CCSD(T)": 3.87}, {"member": "e⁻ + MoF(NH2) → Mo(NH2)⁻ + F (X = NH2, amido)", "ωB97M-V": 4.97, "PBE0-D3(BJ)": 5.06, "r²SCAN-D4": 5.2, "B2GP-PLYP-D3(BJ)": 5.1, "CCSD(T)": 4.94}, {"member": "e⁻ + MoF(OH) → Mo(OH)⁻ + F (X = OH, hydroxo)", "ωB97M-V": 4.67, "PBE0-D3(BJ)": 4.76, "r²SCAN-D4": 4.9, "B2GP-PLYP-D3(BJ)": 4.79, "CCSD(T)": 4.61}], "agreement": {"margin": 0.05, "all methods": {"on_each_member's_sign": {"agree": 7, "disagree": 0}, "on_each_pair's_order": {"agree": 20, "disagree": 0, "too_close_to_tell": 1}}, "PBE0-D3(BJ) against ωB97M-V": {"on_each_member's_sign": {"agree": 7, "disagree": 0}, "on_each_pair's_order": {"agree": 20, "disagree": 0, "too_close_to_tell": 1}, "mean_difference": -0.00429, "mean_absolute_difference_as_percent_of_the_mean_size": 2.0, "mean_absolute_difference_in_changes_between_members_as_percent_of_their_mean_size": 22.4}, "r²SCAN-D4 against ωB97M-V": {"on_each_member's_sign": {"agree": 7, "disagree": 0}, "on_each_pair's_order": {"agree": 20, "disagree": 0, "too_close_to_tell": 1}, "mean_difference": 0.121, "mean_absolute_difference_as_percent_of_the_mean_size": 3.7, "mean_absolute_difference_in_changes_between_members_as_percent_of_their_mean_size": 30.2}, "B2GP-PLYP-D3(BJ) against ωB97M-V": {"on_each_member's_sign": {"agree": 7, "disagree": 0}, "on_each_pair's_order": {"agree": 20, "disagree": 0, "too_close_to_tell": 1}, "mean_difference": 0.0943, "mean_absolute_difference_as_percent_of_the_mean_size": 2.0, "mean_absolute_difference_in_changes_between_members_as_percent_of_their_mean_size": 6.8}, "CCSD(T) against ωB97M-V": {"on_each_member's_sign": {"agree": 7, "disagree": 0}, "on_each_pair's_order": {"agree": 20, "disagree": 0, "too_close_to_tell": 1}, "mean_difference": -0.0871, "mean_absolute_difference_as_percent_of_the_mean_size": 1.9, "mean_absolute_difference_in_changes_between_members_as_percent_of_their_mean_size": 7.1}}}]}